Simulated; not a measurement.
{"formula": "V2Rh3Ir3", "space_group": "Pmmm", "property": "relaxed structure and formation energy", "method": {"name": "r²SCAN", "program": "dft", "known_error": "On alloys and other crystals with few anions or none in our tests, it missed measured formation enthalpies by 0.05 eV per atom and volumes by 1.5% on average. Its competing phases and elements may have used any of our builds. Put on one zero, their energies agreed within 0.13 meV per atom in nine of ten, but about one magnetic run in fifty ended in another state."}, "notes": ["A learned potential took the relaxation's first steps, and DFT finished it. No distortion of lower symmetry was looked for, except any that an order of spins or orbitals brings, so the crystal may be unstable against one.", "The values with spin–orbit coupling rest on a further run, with no atom moved. All the others leave it out.", "The hull is built from a list of measured and predicted phases of these elements, in the same method. Most of those were relaxed by a learned potential and then loosely by DFT, which in a few left the potential's cell as it was.", "In our tests the cohesive energies of 22 transition metals missed by 0.4 eV per atom on average, and a compound carries its elements' errors in proportion.", "The states at the Fermi level are averaged over about 0.1 eV.", "A label such as Rh1 counts that element's sites, in the structure's order.", "The formation energy is relative to bcc V, fcc Rh and fcc Ir.", "Our list of phases has no other structure of this formula, so none was compared."], "structure": {"cell": {"a": 3.773, "b": 3.79, "c": 7.622}, "sites": [["V", "2q", 0, 0, 0.2501], ["Rh", "1b", 0.5, 0, 0], ["Rh", "1e", 0, 0.5, 0], ["Rh", "1g", 0, 0.5, 0.5], ["Ir", "1d", 0.5, 0, 0.5], ["Ir", "2t", 0.5, 0.5, 0.2499]], "relaxed_in": "r²SCAN", "before_relaxation": {"source": "a calculated one from the Alexandria database", "space_group": "Pmmm", "cell": {"a": 3.815, "b": 3.821, "c": 7.675}, "sites": [["V", "2q", 0, 0, 0.2503], ["Rh", "1b", 0.5, 0, 0], ["Rh", "1e", 0, 0.5, 0], ["Rh", "1g", 0, 0.5, 0.5], ["Ir", "1d", 0.5, 0, 0.5], ["Ir", "2t", 0.5, 0.5, 0.2501]]}}, "values": {"formation_energy_eV_per_atom": -0.481, "energy_above_hull_meV_per_atom": 8, "cohesive_energy_eV_per_atom": 6.36, "band_gap_eV": 0.0, "states_at_fermi_level_per_eV_per_atom": 0.46, "unenhanced_sommerfeld_coefficient_mJ_per_K2_per_mol_of_atoms": 1.08, "density_g_per_cm3": 15.04, "volume_Å3_per_atom": 13.63, "magnetic_order": "none", "formation_energy_with_spin_orbit_eV_per_atom": -0.482, "band_gap_with_spin_orbit_eV": 0.0, "states_at_fermi_level_with_spin_orbit_per_eV_per_atom": 0.47, "dimensions_of_bonding": 3, "is_polar": false, "nearest_neighbours_Å": {"Rh–Ir": 2.67, "Rh–Rh": 2.67, "V–Ir": 2.67}, "neighbours": {"V": "6 Ir (4 at 2.67 and 2 at 2.68 Å) and 6 Rh (2 at 2.68 and 4 at 2.69 Å) [cuboctahedron]", "Rh1": "4 Rh at 2.67 Å, 4 V at 2.68 Å and 4 Ir at 2.69 Å [cuboctahedron]", "Rh2": "4 Rh at 2.67 Å, 4 Ir at 2.68 Å and 4 V at 2.69 Å [cuboctahedron]", "Rh3": "8 Ir (4 at 2.67 and 4 at 2.68 Å) and 4 V at 2.69 Å [cuboctahedron]", "Ir1": "4 Rh at 2.67 Å, 4 V at 2.68 Å and 4 Ir at 2.69 Å [cuboctahedron]", "Ir2": "4 V at 2.67 Å, 6 Rh (4 at 2.68 and 2 at 2.69 Å) and 2 Ir at 2.69 Å [cuboctahedron]"}, "shortest_distances_of_other_pairs_Å": {"V–V": 3.77}, "lowest_mixture_of_other_formulas": [{"formula": "VIr3", "space_group": "P6_3/mmc", "share_of_atoms": 0.5, "formation_energy_eV_per_atom": -0.554, "structure_is_from": "the Materials Project"}, {"formula": "VRh3", "space_group": "P6_3/mmc", "share_of_atoms": 0.5, "formation_energy_eV_per_atom": -0.424, "structure_is_from": "the Materials Project"}], "energy_above_that_mixture_meV_per_atom": 8}, "notes_on_the_results": {"notes": ["The VIr₃ in the mixture lies 19 meV per atom below a measured form, which is in space group Pm-3m (COD 1538096).", "The VRh₃ in the mixture lies 9 meV per atom below a measured form, which is in space group Pm-3m (COD 1523066).", "No lower state came from starting with parallel or opposed spins."]}, "run_times": {"relaxation_and_ground_state": ["The learned potential PET-OMat, first guess at the structure, which DFT may not use (8 atoms): 14 s on 4 vCPUs (Intel Xeon).", "r²SCAN single point, 9 runs (8 atoms): from 12 s (294 k-points, light settings) to 42 s (294 k-points, spin-polarised, light settings) on 4 vCPUs (Intel Xeon), summing to 3.4 min.", "r²SCAN single point, 4 runs (16 atoms, spin-polarised, light settings): from 10 s to 19 s (both of those: 160 k-points) on 16 vCPUs, summing to 63 s.", "r²SCAN relaxation, 2 runs (8 atoms): 12 s (392 k-points, 5 steps) and 25 s (800 k-points, 4 steps) on 16 vCPUs (Intel Xeon).", "r²SCAN single point with band energies (8 atoms, 432 k-points, bands at 304 k-points): 15 s on 16 vCPUs (Intel Xeon).", "r²SCAN single point with density of states (8 atoms, 160 k-points, 1,280-point k-mesh for the density of states): 31 s on 4 vCPUs (Intel Xeon).", "r²SCAN+SOC single point with density of states (8 atoms, 160 k-points, 1,280-point k-mesh for the density of states): 33 s on 16 vCPUs (Intel Xeon).", "Together these used 56 vCPU-minutes."]}}